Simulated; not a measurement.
{"series": "Crystals of Zn with 2 ligands bound by 1 O and 1 S", "what_changes": "the ligands, or the crystal's form", "about": "These values are gathered from the members' own records, and the series may have further members that aren't given here. A pair of members is compared in the methods that have both. The methods disagree on it if two put it in opposite orders, each by more than any stated margin, and it's otherwise too close to tell if one is within that margin. Signs are counted likewise. A percentage is null where the mean size is within the margin. Agreement between methods doesn't show that they're right.", "quantities": [{"quantity": "the static energy of sublimation, in kJ/mol", "methods_and_checks": ["Plane-wave PAW DFT in VASP 6.6.1, at 520 eV, without spin–orbit coupling. rev-vdW-DF2 relaxed the crystal, with its cell and in its starting symmetry unless a mode at Γ proved clearly unstable, and the free molecule. r²SCAN-D4, r²SCAN+rVV10 and, in all but the dearest crystals, PBE0-D4 are single points on those structures. The compound is taken to stay this crystal and to evaporate whole: melting, other crystal forms, the loss of a ligand and decomposition weren't calculated, so a value doesn't show that it can be sublimed. In a check against measurements, rev-vdW-DF2 met our marks for enthalpies and temperatures, but missed our mark for changes between like compounds. They're mostly halides, carbonyls, cyclopentadienyls and β-diketonates, with no amide or alkoxide. Some vibrations, single points and gases' shapes were redone after its first scores. On 69 measured crystals the enthalpy's mean error was 13% in rev-vdW-DF2, 13% in r²SCAN-D4, 19% in r²SCAN+rVV10 and 11% in PBE0-D4, with biases of +8%, +3%, +17% and +3%. Part of that is the measurements', as two of one compound differ by 13% on average, in the 39 that have several. In rev-vdW-DF2 the change between 92 like pairs was off by 14 kJ/mol (81% of its mean size), with the right sign in 40 of the 53 changes of 10 kJ/mol or more. On 29, the kelvins at which a measured pressure is reached were off by 8%, 12%, 8% and 12%, in that order of methods, and the pressures by a mean 1.0, 1.6, 1.0 and 1.7 powers of ten. For the 16 metal-organics, hypothetical packings included, log10 of the calculated pressure over the measured one averaged +1.2, +1.9, +0.1 and +2.4, and 9 M(acac)3's entropies of sublimation were 12 to 20% too high, which r²SCAN+rVV10's high enthalpies offset. Hypothetical packings were off by 24% in 25 enthalpies and 15% in 6 temperatures, in rev-vdW-DF2. The worst temperature, ZrBr4's, was off by -44%."], "members": [{"member": "Zn(C11H22N2OPS)2 (C11H22N2OPS is CC(C)P([S-])(=NC(=O)N1CCCC1)C(C)C) in P-1, COD 7054287", "note": "One k-point may be too few for the crystal's vibrations (its gap is 4.3 eV, and their cell has forces of up to 0.04 eV/Å), so the entropy and its lowest modes are less sure. Free Zn(C11H22N2OPS)2 has 1 mode under 15 cm⁻¹ in size. Unless it's only a group's turning, such a mode swings too far in the harmonic model, and each may overstate the pressure two to four times.", "rev-vdW-DF2": 206.1, "r²SCAN-D4": 181.5, "r²SCAN+rVV10": 208.1, "PBE0-D4": 175.3}, {"member": "Zn(C14H28N3OS)2 (C14H28N3OS is CC(C)N(C(=O)N=C([S-])N(C(C)C)C(C)C)C(C)C) in P2_1, COD 4000727", "note": "Free Zn(C14H28N3OS)2 has 1 mode under 15 cm⁻¹ in size. Unless it's only a group's turning, such a mode swings too far in the harmonic model, and each may overstate the pressure two to four times.", "rev-vdW-DF2": 184.3, "r²SCAN-D4": 159.0, "r²SCAN+rVV10": 187.6, "PBE0-D4": 150.6}], "agreement": {"margin": 2.0, "all methods": {"on_each_member's_sign": {"agree": 2, "disagree": 0}, "on_each_pair's_order": {"agree": 1, "disagree": 0}}, "r²SCAN-D4 against rev-vdW-DF2": {"on_each_member's_sign": {"agree": 2, "disagree": 0}, "on_each_pair's_order": {"agree": 1, "disagree": 0}, "mean_difference": -25.0, "mean_absolute_difference_as_percent_of_the_mean_size": 12.8, "mean_absolute_difference_in_changes_between_members_as_percent_of_their_mean_size": 3.2}, "r²SCAN+rVV10 against rev-vdW-DF2": {"on_each_member's_sign": {"agree": 2, "disagree": 0}, "on_each_pair's_order": {"agree": 1, "disagree": 0}, "mean_difference": 2.65, "mean_absolute_difference_as_percent_of_the_mean_size": 1.4, "mean_absolute_difference_in_changes_between_members_as_percent_of_their_mean_size": 6.0}, "PBE0-D4 against rev-vdW-DF2": {"on_each_member's_sign": {"agree": 2, "disagree": 0}, "on_each_pair's_order": {"agree": 1, "disagree": 0}, "mean_difference": -32.2, "mean_absolute_difference_as_percent_of_the_mean_size": 16.5, "mean_absolute_difference_in_changes_between_members_as_percent_of_their_mean_size": 13.3}}}, {"quantity": "the temperature at which the crystal's vapour pressure is 133 Pa, in K", "methods_and_checks": ["Plane-wave PAW DFT in VASP 6.6.1, at 520 eV, without spin–orbit coupling. rev-vdW-DF2 relaxed the crystal, with its cell and in its starting symmetry unless a mode at Γ proved clearly unstable, and the free molecule. r²SCAN-D4, r²SCAN+rVV10 and, in all but the dearest crystals, PBE0-D4 are single points on those structures. The compound is taken to stay this crystal and to evaporate whole: melting, other crystal forms, the loss of a ligand and decomposition weren't calculated, so a value doesn't show that it can be sublimed. Every method shares rev-vdW-DF2's harmonic vibrations. The crystal has no thermal expansion or disorder, which overstates the entropy of sublimation and the pressure. The gas is ideal, with one conformer and any mirror image. Above its melting point the real pressure is the liquid's, which is lower. In a check against measurements, rev-vdW-DF2 met our marks for enthalpies and temperatures, but missed our mark for changes between like compounds. They're mostly halides, carbonyls, cyclopentadienyls and β-diketonates, with no amide or alkoxide. Some vibrations, single points and gases' shapes were redone after its first scores. On 69 measured crystals the enthalpy's mean error was 13% in rev-vdW-DF2, 13% in r²SCAN-D4, 19% in r²SCAN+rVV10 and 11% in PBE0-D4, with biases of +8%, +3%, +17% and +3%. Part of that is the measurements', as two of one compound differ by 13% on average, in the 39 that have several. In rev-vdW-DF2 the change between 92 like pairs was off by 14 kJ/mol (81% of its mean size), with the right sign in 40 of the 53 changes of 10 kJ/mol or more. On 29, the kelvins at which a measured pressure is reached were off by 8%, 12%, 8% and 12%, in that order of methods, and the pressures by a mean 1.0, 1.6, 1.0 and 1.7 powers of ten. For the 16 metal-organics, hypothetical packings included, log10 of the calculated pressure over the measured one averaged +1.2, +1.9, +0.1 and +2.4, and 9 M(acac)3's entropies of sublimation were 12 to 20% too high, which r²SCAN+rVV10's high enthalpies offset. Hypothetical packings were off by 24% in 25 enthalpies and 15% in 6 temperatures, in rev-vdW-DF2. The worst temperature, ZrBr4's, was off by -44%."], "members": [{"member": "Zn(C11H22N2OPS)2 (C11H22N2OPS is CC(C)P([S-])(=NC(=O)N1CCCC1)C(C)C) in P-1, COD 7054287", "note": "One k-point may be too few for the crystal's vibrations (its gap is 4.3 eV, and their cell has forces of up to 0.04 eV/Å), so the entropy and its lowest modes are less sure. Free Zn(C11H22N2OPS)2 has 1 mode under 15 cm⁻¹ in size. Unless it's only a group's turning, such a mode swings too far in the harmonic model, and each may overstate the pressure two to four times.", "rev-vdW-DF2": 537.0, "r²SCAN-D4": 470.0, "r²SCAN+rVV10": 542.0, "PBE0-D4": 453.0}, {"member": "Zn(C14H28N3OS)2 (C14H28N3OS is CC(C)N(C(=O)N=C([S-])N(C(C)C)C(C)C)C(C)C) in P2_1, COD 4000727", "note": "Free Zn(C14H28N3OS)2 has 1 mode under 15 cm⁻¹ in size. Unless it's only a group's turning, such a mode swings too far in the harmonic model, and each may overstate the pressure two to four times.", "rev-vdW-DF2": 524.0, "r²SCAN-D4": 450.0, "r²SCAN+rVV10": 534.0, "PBE0-D4": 425.0}], "agreement": {"margin": 5.0, "all methods": {"on_each_member's_sign": {"agree": 2, "disagree": 0}, "on_each_pair's_order": {"agree": 1, "disagree": 0}}, "r²SCAN-D4 against rev-vdW-DF2": {"on_each_member's_sign": {"agree": 2, "disagree": 0}, "on_each_pair's_order": {"agree": 1, "disagree": 0}, "mean_difference": -70.5, "mean_absolute_difference_as_percent_of_the_mean_size": 13.3, "mean_absolute_difference_in_changes_between_members_as_percent_of_their_mean_size": 53.8}, "r²SCAN+rVV10 against rev-vdW-DF2": {"on_each_member's_sign": {"agree": 2, "disagree": 0}, "on_each_pair's_order": {"agree": 1, "disagree": 0}, "mean_difference": 7.5, "mean_absolute_difference_as_percent_of_the_mean_size": 1.4, "mean_absolute_difference_in_changes_between_members_as_percent_of_their_mean_size": 38.5}, "PBE0-D4 against rev-vdW-DF2": {"on_each_member's_sign": {"agree": 2, "disagree": 0}, "on_each_pair's_order": {"agree": 1, "disagree": 0}, "mean_difference": -91.5, "mean_absolute_difference_as_percent_of_the_mean_size": 17.2, "mean_absolute_difference_in_changes_between_members_as_percent_of_their_mean_size": 115.4}}}]}